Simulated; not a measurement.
{"formula": "LaNdCu2O2Te2", "space_group": "P4mm", "property": "relaxed structure and formation energy", "method": {"name": "r²SCAN", "program": "our DFT code", "known_error": "On compounds of trivalent lanthanides with 4f in the core in our tests, it missed measured volumes by 1.5% and five formation enthalpies by 0.1 eV per atom on average. Its competing phases and elements may have used any of our builds. Put on one zero, their energies agreed within 0.13 meV per atom in nine of ten, but about one magnetic run in fifty ended in another state."}, "notes": ["A learned potential took the relaxation's first steps, and DFT finished it. No distortion of lower symmetry was looked for, except any that an order of spins or orbitals brings, so the crystal may be unstable against one.", "The values with spin–orbit coupling rest on a further run, with no atom moved. All the others leave it out. In our tests on six compounds, our DFT code and VASP differed by 0.01 eV per atom on average in the coupling's effect on the formation energy.", "The hull is built from a list of measured and predicted phases of these elements, in the same method. Most of those were relaxed by a learned potential and then loosely by DFT, which in a few left the potential's cell as it was.", "A label such as Te1 counts that element's sites, in the structure's order.", "Our list of phases has no other structure of this formula, so none was compared.", "Nd is calculated as trivalent, with its 4f electrons held in the core, so their moment and levels are left out. Its PAW file is pslibrary's, regenerated with an added f projector that was set by agreement with VASP.", "Holding 4f in the core leaves false steps in formation energy from one lanthanide to the next. In our tests against measurement, and relative to La₂O₃, the sesquioxides in plain r²SCAN are bound too weakly by 0.4 eV for each Pr, 0.25 for Nd and 0.1 for Sm, and too strongly by up to 0.1 for Tb to Er and 0.2 for Tm. Gd's and Lu's, with 4f in the valence, are 0.15 and 0.2 too weak on that scale. The steps are smaller in alloys. The energy above the hull mostly cancels these steps. A frozen 4f shell overstates the lanthanides' contraction. In our r²SCAN tests against measured cells, insulators' volumes were typically 2% too large with Pr or Nd and 1 to 2% too small with Dy to Tm, against 0.5% too large with Y, La or Lu.", "r²SCAN puts Cu's and Ag's filled d levels too high, so such a compound's gap is typically 0.6 to 1.1 eV too narrow, and can close.", "With spin–orbit coupling a gap in r²SCAN is usually too narrow, so it needn't be nearer the real one than the gap without.", "Its values with spin–orbit coupling are our DFT code's without it, plus the changes that VASP finds in r²SCAN, since our DFT code can't add it with our PAW files that hold 4f electrons in the core."], "values": {"formation_energy_eV_per_atom": -2.034, "energy_above_hull_meV_per_atom": 17, "band_gap_eV": 1.65, "gap_is_direct": false, "least_direct_gap_eV": 1.67, "density_g_per_cm3": 7.18, "volume_Å3_per_atom": 20.16, "magnetic_order_without_4f_moments": "none", "formation_energy_with_spin_orbit_eV_per_atom": -2.024, "band_gap_with_spin_orbit_eV": 1.41, "least_direct_gap_with_spin_orbit_eV": 1.48, "dimensions_of_bonding": 3, "is_polar": true, "nearest_neighbours_Å": {"Nd–O": 2.37, "La–O": 2.39, "Cu–Te": 2.64}, "neighbours": {"La": "4 O at 2.39 Å and 4 Te at 3.49 Å [LaO₄Te₄ square antiprism; 1 more Te at 4.19 Å]", "Nd": "4 O at 2.37 Å and 4 Te at 3.47 Å [NdO₄Te₄ square antiprism; 1 more Te at 4.23 Å]", "Cu": "4 Te (2 at 2.64 and 2 at 2.65 Å) and 4 Cu at 2.93 Å [CuTe₄ tetrahedron, angles 103 to 113°]", "O": "2 Nd at 2.37 Å and 2 La at 2.39 Å", "Te1": "4 Cu at 2.65 Å and 4 Nd at 3.47 Å", "Te2": "4 Cu at 2.64 Å and 4 La at 3.49 Å"}, "shortest_distances_of_other_pairs_Å": {"La–Nd": 3.75}, "lowest_mixture_of_other_formulas": [{"formula": "Cu7Te4", "space_group": "P-3m1", "share_of_atoms": 0.344, "formation_energy_eV_per_atom": -0.081, "structure_is_from": "OQMD"}, {"formula": "La2O2Te", "space_group": "I4/mmm", "share_of_atoms": 0.312, "formation_energy_eV_per_atom": -3.302, "structure_is_from": "the Materials Project"}, {"formula": "Nd2O2Te", "space_group": "I4/mmm", "share_of_atoms": 0.312, "formation_energy_eV_per_atom": -3.173, "structure_is_from": "the Materials Project"}, {"formula": "Cu", "share_of_atoms": 0.031}], "energy_above_that_mixture_meV_per_atom": 17}, "structure": {"cell": {"a": 4.145, "c": 9.387}, "sites": [["La", "1a", 0, 0, 0], ["Nd", "1b", 0.5, 0.5, 0.2491], ["Cu", "2c", 0.5, 0, 0.6233], ["O", "2c", 0.5, 0, 0.1269], ["Te", "1a", 0, 0, 0.4468], ["Te", "1b", 0.5, 0.5, 0.7979]], "relaxed_in": "r²SCAN", "before_relaxation": {"source": "a calculated one from the Open Quantum Materials Database", "space_group": "P4mm", "cell": {"a": 4.137, "c": 9.365}, "sites": [["La", "1a", 0, 0, 0], ["Nd", "1b", 0.5, 0.5, 0.2502], ["Cu", "2c", 0.5, 0, 0.626], ["O", "2c", 0.5, 0, 0.1275], ["Te", "1a", 0, 0, 0.4468], ["Te", "1b", 0.5, 0.5, 0.8024]]}}, "notes_on_the_results": {"notes": ["Through its 4 O and 4 Te, La shares faces with 4 La, edges with 4 Nd and 4 Cu, and corners with 4 La and 8 Cu. Through its 4 O and 4 Te, Nd shares faces with 4 Nd, edges with 4 La and 4 Cu, and corners with 4 Nd and 8 Cu. Through its 4 Te, Cu shares edges with 2 La, 2 Nd and 4 Cu, and corners with 4 La, 4 Nd and 4 Cu (Cu–Te–Cu 103°).", "The formation energy is relative to double hcp La, double hcp Nd, fcc Cu, O₂ molecules and trigonal Te.", "No moments survive from a start with parallel spins.", "The band gap is indirect, from Γ to a point near k = (0.5, 0.36, 0). The least direct gap lies at Γ. Here k is in the reciprocal axes of the conventional cell.", "In VASP's r²SCAN, the gap with spin–orbit coupling is 1.41 eV, against 1.65 eV without it. Its band edges weren't searched for again with spin–orbit coupling, so its gap with that may be too wide."]}, "run_times": {"relaxation_and_ground_state": ["The learned potential PET-OMat, first guess at the structure, which DFT may not use (8 atoms): 9 s on 4 vCPUs (AMD EPYC).", "Our DFT code, r²SCAN single point, 2 runs (8 atoms): 23 s (64 k-points, spin-polarised) and 23 s (256 k-points) on 4 vCPUs (Intel Xeon).", "Our DFT code, r²SCAN relaxation (8 atoms, 64 k-points, 5 steps): 18 s on 4 vCPUs (Intel Xeon).", "Our DFT code, r²SCAN single point with band energies, 3 runs (8 atoms, 64 k-points): from 13 s (bands at 10 k-points) to 22 s (bands at 59 k-points) on 4 vCPUs (Intel Xeon), summing to 49 s."]}}